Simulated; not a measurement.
{"material": "amorphous Ge₂₄Sb₁₉Se₄₄S₁₃", "family": "infrared chalcogenide glasses", "design": {"base": "Se", "second": "Ge", "second_percent": 24, "third": "S", "third_percent": 13, "fourth": "Sb", "fourth_percent": 19}, "nominal_atomic_percent": {"Ge": 24.0, "S": 13.0, "Sb": 19.0, "Se": 44.0}, "method": "One cell of this glass, which learned potentials quenched from the melt and DFT then relaxed. One cell's values scatter about the glass's. The melts were cooled under a load, which was chosen to bring six trial glasses near their measured densities. So fast a quench leaves more disorder than a real glass has, and the composition may really crystallise or unmix. VASP then calculated the cells in r²SCAN+rVV10 at one k-point, without spin. A learned potential proposes how the ions follow a strain or a field, and directions in which it slides are pinned. That can leave one cell's modulus a fifth too high. The moduli are Voigt's averages, an upper bound. Neighbours are counted within 0.4 Å of the sum of their covalent radii but not across four-membered rings, and their means are over the atoms. The mean bond length averages each kind of bond's median. The formation energy is from the elements' crystals and molecules, with no correction. The electrons' responses are plain r²SCAN's. The spectrum is of independent electrons on a finer mesh, with the empty bands raised by HSE06's shift. Tauc's line is fitted where α is 100,000 to 400,000 per cm. The index is at 1550 nm, from that spectrum alone. The index leaves out the defects' absorption, below the Tauc gap or under 0.25 eV in r²SCAN. A nearly gapless cell's index can be a fifth from the others'.", "check_against_measurements": {"summary": "Against measurements on chalcogenide films and glasses, this method's mean error, and its root-mean-square error in a change, were: density 3% low and 4% (32 cases, and 1 with no value); Young's modulus 14% low and 20% (32 cases); index 7% high and 11% (18 cases); dielectric constant κ 4% high and 24% (8 cases, and 2 with no value); Tauc gap 22% low and 29% (27 cases). Over amorphous materials of all sorts, they were 1% high and 2% for 50 bond lengths, and 1% high and 13% for 53 coordination numbers. Between like materials the Tauc gap did no better than predicting no change. There were too few cases to judge dielectric constant κ. No formation energy or thermal conductivity was compared.", "properties": {"density": {"bar": "met", "least_change_taken_as_resolved": "10%"}, "Young's modulus": {"bar": "missed, with an error in a change of 20%, against a bar of 13% and 44% for predicting no change", "least_change_taken_as_resolved": "22%"}, "refractive index": {"bar": "missed, with an error in a change of 11%, against a bar of 3.5% and 22% for predicting no change", "least_change_taken_as_resolved": "13%"}, "mean bond length": {"bar": "missed, with an error in a change of 2.7% among films, against a bar of 2% and 22% for predicting no change", "least_change_taken_as_resolved": "4%"}, "mean coordination number": {"bar": "missed, with an error in a change of 13% (15% among films), against a bar of 10% and 69% for predicting no change", "least_change_taken_as_resolved": "17%"}}, "failed": {"Tauc gap, between like materials": "an error in a change of 29%, against a bar of 9% and 24% for predicting no change"}}, "atoms_in_the_cell": {"Ge": 23, "S": 13, "Sb": 18, "Se": 43}, "density_g_per_cm3": 4.42, "youngs_modulus_gpa": 18.19, "mean_coordination": 2.701, "mean_bond_length_angstrom": 2.473, "formation_energy_ev_per_atom": -0.183, "static_dielectric_constant": 13.016, "refractive_index": 2.821, "tauc_gap_ev": 1.559, "bulk_modulus_gpa": 13.646, "shear_modulus_gpa": 7.117, "electronic_dielectric_constant": 7.536, "hse06_gap_between_levels_at_gamma_ev": 1.589, "failures": [], "structure_from_the_learned_potential": {"cubic_cell_side_angstrom": 14.007, "positions_angstrom": {"Ge": [[10.929, 12.843, 10.384], [12.678, 2.719, 1.245], [1.684, 5.352, 2.336], [4.707, 7.097, 1.134], [8.854, 6.245, 6.515], [12.38, 0.559, 7.481], [13.123, 6.715, 12.754], [7.379, 6.814, 3.463], [5.135, 0.311, 6.439], [10.386, 2.161, 2.101], [4.262, 6.846, 10.109], [2.252, 2.09, 0.688], [10.913, 2.445, 10.256], [7.486, 8.406, 8.924], [1.162, 2.928, 6.784], [13.783, 10.723, 3.466], [10.386, 8.241, 6.253], [11.905, 10.838, 6.613], [4.541, 0.162, 2.971], [3.864, 8.743, 8.592], [4.877, 1.199, 9.414], [13.186, 5.027, 4.548], [10.228, 4.342, 13.151]], "S": [[13.354, 8.812, 0.077], [1.46, 3.243, 12.965], [9.285, 4.606, 7.961], [12.306, 4.213, 9.81], [6.449, 1.681, 7.993], [3.284, 2.5, 6.356], [7.745, 7.3, 10.829], [5.866, 6.252, 13.429], [1.365, 5.008, 7.592], [13.077, 7.818, 10.668], [7.247, 8.801, 4.491], [10.438, 1.536, 8.24], [5.569, 0.286, 11.301]], "Sb": [[3.576, 4.206, 12.256], [8.317, 11.011, 11.338], [11.024, 6.833, 9.88], [5.714, 8.187, 11.913], [11.388, 9.809, 1.33], [5.37, 4.788, 8.769], [7.558, 9.723, 2.21], [7.704, 13.554, 4.306], [3.972, 12.373, 10.909], [11.951, 0.195, 4.795], [1.638, 9.656, 6.244], [8.115, 0.539, 13.214], [1.735, 11.937, 13.997], [3.626, 10.985, 4.59], [0.117, 10.405, 12.287], [3.566, 5.017, 6.422], [4.297, 0.376, 0.329], [11.632, 4.293, 7.335]], "Se": [[5.858, 10.138, 8.987], [3.415, 3.071, 9.826], [12.58, 12.397, 8.647], [12.236, 6.909, 7.407], [5.98, 1.653, 4.212], [2.774, 13.43, 4.38], [3.023, 3.427, 2.495], [0.038, 2.693, 4.735], [2.622, 9.816, 12.732], [6.149, 12.429, 2.53], [6.606, 12.296, 6.237], [8.988, 3.428, 11.298], [13.272, 4.962, 1.977], [9.114, 3.992, 1.218], [12.313, 8.847, 3.557], [10.164, 2.212, 4.462], [5.083, 9.422, 1.351], [1.303, 6.346, 4.402], [1.814, 13.454, 11.805], [1.908, 9.948, 2.796], [6.327, 1.995, 0.465], [10.895, 11.065, 11.965], [8.258, 4.972, 4.607], [0.239, 0.967, 1.402], [2.249, 6.117, 11.102], [12.583, 12.041, 1.888], [5.28, 5.828, 3.02], [12.395, 3.396, 12.989], [8.686, 13.015, 9.712], [11.818, 0.686, 11.578], [10.583, 6.671, 12.875], [0.318, 1.485, 8.467], [3.506, 13.454, 8.562], [7.241, 12.057, 13.444], [8.624, 7.412, 1.565], [3.802, 8.062, 6.333], [6.669, 6.944, 7.253], [9.68, 9.203, 8.518], [13.938, 11.973, 5.511], [2.388, 6.803, 0.611], [2.029, 10.223, 8.813], [9.72, 0.05, 1.279], [10.288, 12.326, 5.563]]}}, "structure_relaxed_by_dft": {"cubic_cell_side_angstrom": 14.233, "positions_angstrom": {"Ge": [[10.994, 13.262, 10.454], [13.018, 2.755, 1.327], [1.851, 5.375, 2.322], [4.831, 7.195, 1.078], [8.978, 6.317, 6.718], [12.653, 0.574, 7.418], [13.406, 6.701, 13.087], [7.449, 6.933, 3.556], [5.308, 0.179, 6.591], [10.768, 2.316, 2.304], [4.327, 6.989, 10.24], [2.358, 2.11, 0.647], [10.085, 2.539, 10.478], [7.587, 8.664, 9.019], [1.245, 2.954, 6.895], [13.872, 10.733, 3.448], [10.596, 8.267, 6.462], [11.91, 11.064, 6.698], [4.564, 0.055, 3.141], [3.886, 8.851, 8.687], [4.97, 1.268, 9.516], [13.668, 5.139, 4.719], [10.515, 4.58, 13.814]], "S": [[13.677, 9.002, 14.211], [1.595, 3.313, 13.169], [9.257, 4.525, 8.055], [11.964, 4.19, 10.17], [6.515, 1.731, 8.033], [3.383, 2.449, 6.658], [7.918, 7.675, 11.0], [6.021, 6.447, 13.564], [1.489, 5.079, 7.582], [13.423, 7.529, 10.891], [7.198, 8.925, 4.557], [10.71, 1.542, 7.944], [5.726, 0.456, 11.443]], "Sb": [[3.733, 4.266, 12.437], [8.422, 11.394, 11.527], [11.277, 6.719, 10.081], [5.795, 8.377, 12.039], [11.625, 9.953, 1.09], [5.491, 4.909, 8.967], [7.573, 9.865, 2.296], [7.861, 13.809, 4.335], [4.164, 12.754, 11.225], [12.38, 0.132, 4.743], [1.603, 9.562, 6.259], [8.27, 0.821, 13.418], [1.647, 12.07, 13.99], [3.485, 11.001, 4.524], [0.066, 10.439, 12.254], [3.757, 4.965, 6.548], [4.397, 0.346, 0.478], [11.617, 3.955, 7.671]], "Se": [[5.836, 10.296, 9.054], [3.524, 3.168, 9.973], [12.661, 12.719, 8.683], [12.338, 6.928, 7.665], [6.017, 1.573, 4.381], [2.707, 13.489, 4.428], [3.194, 3.442, 2.44], [0.213, 2.738, 4.802], [2.59, 9.998, 12.678], [6.183, 12.569, 2.666], [6.971, 12.559, 6.365], [8.822, 3.735, 12.458], [13.684, 5.003, 2.092], [9.881, 4.462, 1.875], [12.302, 8.93, 3.385], [10.547, 2.083, 4.649], [5.128, 9.536, 1.309], [1.591, 6.408, 4.375], [1.95, 13.808, 12.039], [1.796, 9.977, 2.775], [6.31, 2.067, 0.514], [11.052, 11.342, 11.882], [8.22, 5.098, 4.803], [0.359, 0.977, 1.369], [2.371, 6.161, 11.285], [12.832, 12.15, 1.836], [5.412, 5.884, 2.939], [12.545, 3.417, 13.329], [8.736, 13.333, 9.787], [11.664, 0.911, 11.661], [10.902, 6.845, 13.254], [0.173, 1.698, 8.592], [3.689, 13.614, 8.769], [7.552, 12.447, 13.711], [8.722, 7.586, 1.673], [3.8, 8.021, 6.469], [6.789, 7.081, 7.436], [9.66, 9.571, 8.409], [14.078, 11.869, 5.566], [2.523, 6.804, 0.548], [2.037, 10.346, 8.745], [9.869, 0.375, 1.261], [10.557, 12.586, 5.363]]}}, "run_times": ["melt and quench on a learned NEP in LAMMPS, and an anneal on PET-MAD-S 1.6, 6 runs (97 to 103 atoms): 699 to 1,122 s each on 4 vCPUs (AMD EPYC, Intel Xeon).", "r²SCAN+rVV10 relaxation in VASP, 6 runs (97 to 103 atoms): 820 to 1,772 s each on 16 vCPUs (AMD EPYC, Intel Xeon).", "r²SCAN response to a field in VASP, 4 runs (97 to 103 atoms): 961 to 1,922 s each on 16 vCPUs (AMD EPYC, Intel Xeon).", "r²SCAN+rVV10 force constants in VASP, 4 runs (97 to 103 atoms): 465 to 779 s each on 16 vCPUs (AMD EPYC).", "r²SCAN+rVV10 elastic constants in VASP, 6 runs (97 to 103 atoms): 582 to 1,053 s each on 16 vCPUs (AMD EPYC, Intel Xeon).", "HSE06 levels in VASP, 4 runs (97 to 103 atoms): 128 to 202 s each on 16 vCPUs (Intel Xeon).", "r²SCAN optical spectrum in VASP, 4 runs (97 to 103 atoms): 528 to 968 s each on 16 vCPUs (AMD EPYC, Intel Xeon)."]}